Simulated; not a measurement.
{"formula": "FeNi3", "space_group": "Imm2", "property": "optical response and colour of a metal", "method": {"name": "r²SCAN", "program": "dft", "known_error": "In our tests on 21 metals, its reflectance near 633 nm missed the measured one by 4 percentage points in the median, but by 19 to 28 in copper, TiN and AuAl₂, and in an earlier test by 38 in VN."}, "notes": ["The spectrum is that of independent particles, without local fields or spin–orbit coupling. The free electrons' damping isn't calculated, but taken as 0.1 eV. The transitions between bands are smeared by 0.1 eV, and their lifetimes, which would smooth peaks and dips, are left out.", "A reflectance is a flat surface's at normal incidence, and the colour is that of its mirror reflection in daylight. They and ε are means over polarisations. The film is free-standing and has that mean ε, and the sunlight is AM1.5G. The sphere is far smaller than the wavelength, and a value for a range is a mean over photon energy.", "These are the figures of the magnetic order that is given, and can change much with that order. The plasma energy and colour can be far off if the moments are false.", "The lowest plasmon is taken as the first energy at which ε₁ rises through zero with an ε₂ under 2, or under 5 if that zero is sharp.", "The remaining notes are on the crystal's structure and ground state.", "r²SCAN puts the magnetic metals Cr, Fe and Co too low in energy beside many of their compounds, so one that has been made can seem unstable, most of all where that element is among its competing phases.", "r²SCAN can give a metal moments that are too large, or that the real one lacks, and can choose the wrong order."], "structure": {"cell": {"a": 2.493, "b": 8.129, "c": 4.286}, "sites": [["Fe", "2a", 0, 0, 0], ["Ni", "2b", 0, 0.5, 0.0004], ["Ni", "4d", 0, 0.2496, 0.6646]], "relaxed_in": "r²SCAN", "starting_structure": "a calculated one from the Alexandria database"}, "values": {"unscreened_plasma_energy_of_free_electrons_eV": 6.51, "least_unscreened_plasma_energy_over_polarisations_eV": 5.96, "polarisation_of_plasmon_and_onset": "along a", "lowest_plasmon_eV": null, "interband_onset_eV": null, "reflectance_percent": {"450 nm": 61, "550 nm": 65, "633 nm": 66, "650 nm": 66}, "permittivity_at_633_nm": {"ε1": -9.4, "ε2": 26}, "interband_ε2": {"0.5 eV": 45, "0.75 eV": 33, "1 eV": 31, "1.25 eV": 29, "1.5 eV": 32, "2 eV": 25, "3 eV": 15, "5 eV": 5.2}, "plasmonic_quality_−ε1/ε2_at_633_nm": 0.36, "colour_CIELAB": {"L*": 84, "a*": 0, "b*": 3, "C*": 3}, "sunlight_absorbed_by_an_opaque_piece_percent": 32, "daylight_through_a_10_nm_film_percent": 18, "width_of_hyperbolic_range_eV": 0.0, "absorption_of_a_small_sphere_in_water_um2_per_um3": {"400 to 700 nm": 13, "700 to 1350 nm": 4.1}, "mean_interband_ε2_from_800_to_2500_nm": 33}, "ground_state": {"method": "r²SCAN", "program": "dft", "energy_above_hull_meV_per_atom": 102, "magnetic_order": "ferromagnetic"}, "notes_on_the_results": {"notes": ["The free electrons' plasma energy is 6.51 eV (7.2 along a, 6.0 along b and 6.3 along c). The plasmon is given for light polarised along a, where the crystal conducts best. That polarisation's ε₁ first rises through zero at 9.87 eV, but with an ε₂ of 2.1 that is too damped to count as a plasmon. With such a loss a zero counts only if its width is under a fifth of its energy, and this one's width is 7.93 eV. That polarisation has no plasmon up to 24 eV.", "Up to 8 eV, the mean ε₂ of the transitions between bands has a local peak of 5.0 at 6.9 eV. For light polarised along a, the ε₂ of the transitions between bands is already over 1 at 0.3 eV, the lowest energy that is looked at, so no onset is given.", "At 633 nm, depending on the polarisation, it reflects 68% along a, 63% along b and 66% along c, a contrast of 5 points.", "The absorption of a small sphere of it in water has no strong, clear peak between 0.5 and 5 eV, but rises to 102 μm² per μm³ by 5 eV. The sphere's plasmon needs ε₁ near −3.5 and a small ε₂.", "The remaining notes are on the crystal's structure and ground state.", "The crystal lies 102 meV per atom above another structure of this formula, a measured one (COD 9013941) in space group Pm-3m."]}, "run_times": {"this_property": ["r²SCAN single point with independent-particle optics (4 atoms, 5,184 k-points, 2,592-point k-mesh for the optics, 75 bands, k·p interpolation between the k-points, spin-polarised): 1.8 min on 16 vCPUs (AMD EPYC)."]}}